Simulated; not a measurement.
{"formula": "Pa2Br8F", "space_group": "Immm", "property": "altermagnetism and spin splitting", "method": {"name": "r²SCAN+rVV10", "program": "dft", "known_error": "Its classing of a given order agreed with a second analysis for all 137 antiferromagnets in our tests, so it is as sure as the calculated order and structure."}, "notes": ["These values belong to the calculated collinear order, which may well not be the real one, and another order would have others.", "In the calculated order, spins are parallel out to 4.53 Å, and opposed in all of the Pa–Pa pairs at 5.69 Å and in half at 6.46 Å. The real crystal's pattern can be another.", "The values leave out spin–orbit coupling.", "The remaining notes are on the crystal's structure and ground state.", "Few compounds of Pa have been made, so a missing competing phase is likelier than usual.", "A partly filled 5f shell has several states in r²SCAN, and a calculation can end in one that is up to 0.1 eV per atom above the lowest, with another gap and another ranking of the magnetic orders.", "The moments on protactinium are the spins alone, without the orbital moment, which opposes the spin and is usually as large or larger. The real moments on protactinium, and their order, may be quite different, or they may vanish.", "r²SCAN+rVV10 can give a metal moments that are too large, or that the real one lacks, and can choose the wrong order."], "values": {"is_altermagnet": false, "largest_spin_moment_within_a_sphere_μB": 0.45}, "structure": {"cell": {"a": 5.693, "b": 10.598, "c": 13.758}, "sites": [["Pa", "4i", 0, 0, 0.1645], ["Br", "4i", 0, 0, 0.3574], ["Br", "4j", 0.5, 0, 0.1408], ["Br", "8l", 0, 0.2502, 0.1455], ["F", "2a", 0, 0, 0]], "relaxed_in": "r²SCAN+rVV10", "starting_structure": "a calculated one from the Alexandria database"}, "ground_state": {"method": "r²SCAN+rVV10", "program": "dft", "energy_above_hull_meV_per_atom": 101, "magnetic_order": "antiferromagnetic"}, "notes_on_the_results": {"notes": ["It isn't an altermagnet, since a translation takes one spin's atoms to the other's, which makes the two spins' bands the same at every k-point. None of the orders that were searched is one.", "The remaining notes are on the crystal's structure and ground state.", "The ground state's Fermi level lies less than 0.1 eV above a gap of about 1.8 eV, with 2 electrons between them for every 22 atoms, and less than 0.1 eV below a gap of about 0.7 eV, with 2 holes between them for every 22 atoms. r²SCAN puts the filled 5f levels of protactinium too high and the empty ones too low, which can close a gap. Such salts are usually insulators, so the real crystal may well have a gap."]}}